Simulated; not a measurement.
{"formula": "Hf2IrAl3", "space_group": "P6_3/mmc", "property": "plasma frequency and Fermi velocity", "method": {"name": "r²SCAN", "program": "The DFT code and BoltzTraP2 26.3.1", "known_error": "In our tests on 28 metals, its plasma frequencies missed the measured ones by 13% in the median and were mostly too high, most of all in the magnets Fe and FeSn, at 1.7 and 2.6 times the measured."}, "notes": ["BoltzTraP2 interpolated the bands from 585 irreducible k-points. The sums over the Fermi surface are at 300 K, without spin–orbit coupling. The plasma frequency is Drude's, unscreened. All electrons are taken to have one mean free path λ, which isn't calculated. Correlations that make electrons heavier are left out.", "These are the figures of the magnetic order that is given, and can change much with that order."], "caution": "The crystal's structure or ground state is in some doubt; see the notes after the results.", "values": {"plasma_frequency_eV": 3.42, "rms_fermi_velocity_1e5_m_per_s": 3.85, "resistivity_times_mean_free_path_1e-16_ohm_m2": 18.3, "lowest_plasma_frequency_eV": 2.28, "highest_plasma_frequency_eV": 4.96, "resistivity_times_mean_free_path_along_best_axis_1e-16_ohm_m2": 9.16, "resistivity_times_mean_free_path_along_worst_axis_1e-16_ohm_m2": 36.5, "spin_polarisation_of_current_percent": 3}, "structure": {"cell": {"a": 5.237, "c": 8.392}, "sites": [["Hf", "4f", "1/3", "2/3", 0.0622], ["Ir", "2a", 0, 0, 0], ["Al", "6h", 0.832, 0.664, 0.25]], "relaxed_in": "r²SCAN", "starting_structure": "a calculated one from the Alexandria database"}, "ground_state": {"method": "r²SCAN", "program": "dft", "energy_above_hull_meV_per_atom": 0, "magnetic_order": "ferromagnetic"}, "notes_on_the_results": {"notes": ["The plasma frequency is 2.28 eV in the ab plane and 4.96 along c, with a root mean square of 3.42.", "The resistivity times λ is 36.5 × 10⁻¹⁶ Ω m² in the ab plane and 9.16 along c, with a harmonic mean of 18.3.", "The mean plasma frequency is 2.45 eV for the majority spin and 2.38 eV for the minority spin, which add in squares. In these sums the two spins have 0.31 and 0.19 states per eV and atom, with root-mean-square velocities of 3.50 and 4.36 × 10⁵ m/s. With one relaxation time, the current's spin polarisation is 3%, in favour of the majority spin.", "The remaining notes are on the crystal's structure and ground state.", "DFT often gives a metal weak moments that the real one lacks, so this one's may not be real."]}, "run_times": {"this_property": ["r²SCAN single point with band energies, 7 runs (12 atoms, 600 k-points, spin-polarised): from 17 s (bands at 105 k-points) to 36 s (bands at 320 k-points) on 16 vCPUs (AMD EPYC), summing to 3.5 min.", "BoltzTraP2, band interpolation and Boltzmann transport, 4 runs (12 atoms): from 5 s (15 bands, 48 irreducible k-points) to 7 s (15 bands, 585 irreducible k-points) on 4 vCPUs (Intel Xeon), summing to 22 s.", "Together these used 57 vCPU-minutes."]}}